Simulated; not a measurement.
{"formula": "Li2O", "space_group": "Fm-3m", "property": "point defect", "of": {"defect": "interstitial H"}, "method": {"name": "HSE06 supercell at one k-point, with the atoms held where r²SCAN left them after a search in PBEsol, and corrected for its size", "program": "VASP 6.6.1, with our DFT code for the band gap and the permittivities, and pydefect 0.10.1 for the correction", "known_error": "Hydrogen's levels were 0.09 eV from measured ones on average in eight semiconductors, though in wide gaps it came out deep where a shallow state is also seen."}, "notes": ["Charges from +1 to −1 were calculated, in a supercell of 81 atoms whose images lie 9.7 Å apart. There, at one mean-value k-point, away from Γ, VASP relaxed nine defect structures with PBEsol, and then, with r²SCAN, the best at each charge that the defect held. A relaxation stops, often at its first step in the second functional, once it is predicted to gain under 4 meV more in the first or 8 meV in the second, and that gain is counted. One that runs out of steps may have up to 50 meV left. The size correction (after Kumagai and Oba) uses a static permittivity of 7.0.", "Only the nearest neighbours are listed, so longer bonds may be left out.", "The remaining notes are on the crystal's structure and ground state.", "The gap in r²SCAN is typically 20 to 30% too narrow, by our tests."], "caution": "Some of these results are doubtful; see the notes after them.", "values": {"host_band_gap_eV": 6.66, "stable_charges": [1, -1], "transition_levels": [{"charges": "+1/-1", "above_valence_band_eV": 3.77, "below_conduction_band_eV": 2.88}]}, "structure": {"cell": {"a": 4.573}, "sites": [["Li", "8c", 0.25, 0.25, 0.25], ["O", "4a", 0, 0, 0]], "relaxed_in": "r²SCAN", "starting_structure": "a measured one from the Crystallography Open Database"}, "ground_state": {"method": "r²SCAN", "program": "our DFT code", "energy_above_hull_meV_per_atom": 0, "magnetic_order": "none"}, "notes_on_the_results": {"notes": ["VASP then ran HSE06 on three of the defect's structures and on the perfect cell, with the atoms held. Those are the states that were stable in r²SCAN or might become so, and the hybrid hasn't tested any other charge. The valence-band top is the perfect cell's highest level, moved by r²SCAN's step from its k-point to the true top, and the gap of 6.7 eV is HSE06's by our DFT code.", "As the Fermi level rises through the gap, the defect's charge goes from +1 to −1. (+1/−1) lies 3.77 eV above the valence-band top and 2.88 eV below the conduction-band bottom. It takes more than one electron at once (negative U), and there the charge 0 lies 0.67 eV higher.", "Counting from the valence-band top, the study from r²SCAN's energies, in the same gap, has (+1/−1) at 3.70 eV.", "At a charge of +1, it has 1 O at 0.97 Å. At a charge of −1, it has 8 Li at 1.89 Å.", "HSE06 often makes so wide a gap too narrow, by a few tenths of an eV or, in the widest, by over 2 eV, so levels may lie further from one edge or both than is given, and one just inside the true gap may be missed."]}, "run_times": {"this_property": ["Our DFT code, r²SCAN single point (3 atoms, 7×7×7 k-mesh): 1 s on 4 vCPUs (AMD EPYC).", "Our DFT code, HSE06 single point with band energies (3 atoms, 6×6×6 k-mesh, bands at 1 k-point): 3 s on 16 vCPUs (Intel Xeon).", "Our DFT code, r²SCAN single point with band energies (3 atoms, 9×9×9 k-mesh, bands at 4 k-points): 1 s on 4 vCPUs (AMD EPYC).", "Our DFT code, r²SCAN DFPT Γ-point phonons, permittivity and Born charges with their ground state (3 atoms, 7×7×7 k-mesh): 3 s on 4 vCPUs (AMD EPYC).", "pydefect, finite-size charge corrections, 11 runs: 2 to 3 s each on 4 vCPUs, summing to 24 s.", "Its runs, timed or not, include those on the perfect crystal, and the semilocal search for the defect's structures."]}}